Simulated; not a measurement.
{"formula": "TbRuGa3", "space_group": "Pm-3m", "property": "electric field gradients and quadrupole couplings", "method": {"name": "r²SCAN", "program": "our DFT code", "known_error": "In our tests on 74 crystals, 83 quadrupole couplings of various elements lay typically 10% from the measured ones, and within 25% four times in five, though small ones can be far off."}, "notes": ["The gradients are for atoms at rest. Vzz is the tensor's principal value of largest size. A coupling is the size of eQVzz/h, for the isotope's tabulated quadrupole moment Q (Stone, IAEA, INDC(NDS)-0833, 2021). A site's number counts its element's sites in the structure's order.", "In our tests on five metals of lanthanides with 4f in the core, each relaxed in both codes, our DFT code's and VASP's gradients at atoms other than the lanthanide and Pt differed by up to a quarter, and small ones and their asymmetries by more.", "Any hyperfine field from the 4f moments of Tb is left out.", "The remaining notes are on the crystal's structure and ground state.", "Tb is calculated as trivalent, with its 4f electrons held in the core, so their moment and levels are left out. Its PAW file is pslibrary's, regenerated with an added f projector that was set by agreement with VASP."], "caution": "Some of these results are doubtful; see the notes after them.", "structure": {"cell": {"a": 6.39}, "sites": [["Tb", "3c", 0, 0.5, 0.5], ["Ru", "3d", 0.5, 0, 0], ["Ga", "1b", 0.5, 0.5, 0.5], ["Ga", "8g", 0.2093, 0.2093, 0.2093]], "relaxed_in": "r²SCAN", "starting_structure": "a calculated one from the Materials Project"}, "values": {"sites": {"Tb": {"Vzz_1e21_V_per_m2": null}, "Ru": {"Vzz_1e21_V_per_m2": 3.03, "asymmetry": 0.0, "isotope": "101Ru", "quadrupole_coupling_size_MHz": 33.7, "highest_NQR_line_MHz": 10.1}, "Ga1": {"Vzz_1e21_V_per_m2": 0.0}, "Ga2": {"Vzz_1e21_V_per_m2": 10.9, "asymmetry": 0.0, "Vzz_axis": "along ⟨111⟩", "isotope": "69Ga", "quadrupole_coupling_size_MHz": 45.1, "highest_NQR_line_MHz": 22.6}}}, "ground_state": {"method": "r²SCAN", "program": "our DFT code", "energy_above_hull_meV_per_atom": 10, "magnetic_order_without_4f_moments": "none"}, "notes_on_the_results": {"notes": ["In 10²¹ V/m², Vzz comes out as +17.1 (asymmetry 0.00) at Tb. That isn't given as a value, since the 4f electrons are frozen as a round shell, which leaves out their own gradient.", "By Löwdin's projections, Ga2's p orbital along the axis of Vzz holds 0.60 electrons, and the two across it 0.77 each on average. These counts move charge from anions to cations, so they compare only between sites with like neighbours, and to about 0.03 electron. In our tests an imbalance of under 0.2 electron followed the gradient poorly.", "At Ru, a coarser mesh of k-points may change the gradient by up to a quarter, or by 0.04 × 10²¹ V/m² where it is small."]}, "run_times": {"this_property": ["Our DFT code, r²SCAN single point with electric field gradients, 2 runs (15 atoms): 19 s (500 k-points) and 29 s (686 k-points) on 4 vCPUs (AMD EPYC).", "Our DFT code, r²SCAN single point (15 atoms, 500 k-points): 29 s on 4 vCPUs (AMD EPYC).", "Together these used 5.1 vCPU-minutes."]}}